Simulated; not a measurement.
{"formula": "RbYCu2Sb2", "space_group": "P-3m1", "property": "band gap", "method": {"name": "HSE06, without phonons or spin–orbit coupling, but for the values that name the coupling", "program": "dft", "known_error": "In our tests HSE06 closed several narrow gaps, of up to 0.3 eV, and an optical one of 0.75 eV. A zero can also be false where the real crystal has a lower symmetry."}, "structure": {"cell": {"a": 4.409, "c": 9.337}, "sites": [["Rb", "1a", 0, 0, 0], ["Y", "1b", 0, 0, 0.5], ["Cu", "2d", "1/3", "2/3", 0.3174], ["Sb", "2d", "1/3", "2/3", 0.7097]], "relaxed_in": "r²SCAN+rVV10", "starting_structure": "a calculated one from the Alexandria database"}, "values": {"band_gap_eV": 0.0, "band_gap_with_spin_orbit_eV": 0.0}, "ground_state": {"method": "r²SCAN+rVV10", "program": "dft", "energy_above_hull_meV_per_atom": 8, "band_gap_eV": 0.0, "band_gap_with_spin_orbit_eV": 0.0, "magnetic_order": "none"}, "notes_on_the_results": {"notes": ["When HSE06 is made self-consistent with spin–orbit coupling, there is still no gap."]}, "run_times": {"this_property": ["HSE06 single point with band energies (6 atoms, 108 k-points, bands at 2 k-points): 25 s on 16 vCPUs (Intel Xeon).", "r²SCAN+SOC single point with band energies (6 atoms, 243 k-points, with a search for the band edges over many further k-points): 8 s on 16 vCPUs (Intel Xeon).", "HSE06+SOC single point (6 atoms, 108 k-points): 2.4 min on 16 vCPUs (Intel Xeon).", "r²SCAN single point, 2 runs (6 atoms): 6 s (75 k-points) and 33 s (576 k-points) on 4 vCPUs (Intel Xeon).", "r²SCAN single point with band energies (6 atoms, 375 k-points, bands at 191 k-points): 23 s on 4 vCPUs (Intel Xeon).", "Together these used 52 vCPU-minutes."]}}